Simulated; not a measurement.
{"material": "Ge₀.₉₃₇₅Sn₀.₀₆₂₅/ZnSe on Ge₀.₉₃₇₅Sn₀.₀₆₂₅(110)", "family": "junctions between semiconductors of different families", "design": {"substrate": "Ge0.9375Sn0.0625", "face": "110", "first": "Ge0.9375Sn0.0625", "second": "ZnSe"}, "junction": "Ge₀.₉₃₇₅Sn₀.₀₆₂₅/ZnSe on Ge₀.₉₃₇₅Sn₀.₀₆₂₅(110)", "substrate": "Ge0.9375Sn0.0625", "face": "110", "method": "VASP. Each layer is strained to the substrate's lattice and relaxed in r²SCAN+rVV10. Its band edges are HSE06's, plus the shift that spin–orbit coupling gives the valence edge in r²SCAN. A superlattice of the two, relaxed in r²SCAN, lines them up. An alloy's conduction edge is the centre of its lowest unfolded valley. Its valence edge comes from the centre of its cell's three top levels, split again by the standard three-band formula, with its parents' calculated splitting under this strain and the cell's own strength of spin–orbit coupling.", "check_against_measurements": {"summary": "Against 14 measured junctions between families, the barrier for holes missed by 0.38 eV on average and by up to 0.75. Ten have germanium or its tin alloy as one side, six of them from one laboratory, and all ten steps came out too large in size. Only two join a III–V to a II–VI, and both came out about 0.2 eV too small. The other two, with silicon and copper chloride, came out 0.6 eV too small, and silicon-rich layers were left out of these rules after that was seen. Ten were measured on (001), where the offset depends on the interface's make-up, and all were calculated on (110). Barriers for electrons missed by 0.34 on average, their changes were no better than predicting none, and the gaps weren't scored.", "properties": {"barrier for holes": {"bar": "missed, with values 0.38 eV off on average against a bar of 0.34, though its error in a change is 0.17 where predicting no change has 0.49", "least_change_taken_as_resolved": "0.65 eV"}}, "failed": {"barrier for electrons": "an error in a change of 0.34 eV, against a bar of 0.17 and 0.33 for predicting no change"}}, "limits": "The atoms are at rest and the interfaces abrupt. Each layer is taken as coherent and uniform, whether or not it could be grown so. This method's gaps are mostly too small, by up to about 0.3 eV in cubic III–V compounds, 0.5 in cubic II–VI ones and 0.9 in ZnO, so it can close a narrow gap that is really open. Real interfaces between families mix and dope each other, which is left out. Against the centre of the top levels in cells of 256 atoms, in r²SCAN without spin–orbit coupling, an alloy's valence edge was mostly within 0.04 eV, but up to 0.12 too low in alloys of very unlike anions, whose highest, partly localised level lay up to 0.18 above it. The small cell also mixes the valleys, so the conduction edge can lie 0.3 eV above the cell's lowest level, and is then uncertain by about 0.1.", "definition": "A barrier is the step in energy that a carrier meets in passing from the first layer into the second, as the mean of the superlattice's two interfaces. For electrons it is the second layer's conduction edge less the first's, and for holes the first layer's valence edge less the second's.", "barriers_eV": {"HSE06": {"electrons": 0.14, "holes": 1.588}, "HSE06 with spin–orbit coupling": {"electrons": 0.14, "holes": 1.596}}, "alignment_as_calculated": "of type I, with both carriers in the first layer, though its smaller barrier is near enough to zero for the method's error to change the type", "first_layer": {"material": "Ge0.9375Sn0.0625", "cell": "one special quasirandom structure of 32 atoms", "unstrained_a_by_Vegards_law_A": 5.705, "mean_strain_in_plane_percent": 0.0, "strain_along_growth_axis_percent": 0.15, "mean_tensile_stress_in_plane_GPa": -0.1, "mean_bond_lengths_A": {"Ge–Ge": 2.457, "Ge–Sn": 2.58}, "band_gap_eV": {"HSE06": 0.588, "HSE06 with spin–orbit coupling": 0.482}, "HSE06_valleys_above_conduction_edge_eV": {"Γ": [0.0], "L": [0.09, 0.1, 0.09, 0.07], "Δ": [0.41, 0.41, 0.39], "X": [0.53, 0.58, 0.54]}, "splitting_of_top_two_valence_bands_from_its_parents_under_this_strain_eV": 0.0, "small_cells_own_highest_level_above_the_valence_edge_eV": 0.011, "structure_before_relaxing": {"cell_A": [[8.068, 0.0, 0.0], [0.0, 11.41, 0.0], [0.0, 0.0, 8.068]], "symbols": ["Ge", "Ge", "Ge", "Ge", "Ge", "Ge", "Ge", "Ge", "Ge", "Ge", "Ge", "Ge", "Ge", "Sn", "Ge", "Ge", "Ge", "Ge", "Ge", "Ge", "Ge", "Ge", "Ge", "Ge", "Ge", "Ge", "Ge", "Ge", "Ge", "Ge", "Ge", "Sn"], "positions_A": [[0.0, 0.0, 1.009], [0.0, 1.426, 3.026], [2.017, 2.852, 3.026], [2.017, 4.279, 1.009], [0.0, 0.0, 5.043], [0.0, 1.426, 7.06], [2.017, 2.852, 7.06], [2.017, 4.279, 5.043], [0.0, 5.705, 1.009], [0.0, 7.131, 3.026], [2.017, 8.558, 3.026], [2.017, 9.984, 1.009], [0.0, 5.705, 5.043], [0.0, 7.131, 7.06], [2.017, 8.558, 7.06], [2.017, 9.984, 5.043], [4.034, 0.0, 1.009], [4.034, 1.426, 3.026], [6.051, 2.852, 3.026], [6.051, 4.279, 1.009], [4.034, 0.0, 5.043], [4.034, 1.426, 7.06], [6.051, 2.852, 7.06], [6.051, 4.279, 5.043], [4.034, 5.705, 1.009], [4.034, 7.131, 3.026], [6.051, 8.558, 3.026], [6.051, 9.984, 1.009], [4.034, 5.705, 5.043], [4.034, 7.131, 7.06], [6.051, 8.558, 7.06], [6.051, 9.984, 5.043]]}, "structure_after_relaxing": {"cell_A": [[8.068, 0.0, 0.0], [0.0, 11.41, 0.0], [0.0, 0.0, 8.08]], "symbols": ["Ge", "Ge", "Ge", "Ge", "Ge", "Ge", "Ge", "Ge", "Ge", "Ge", "Ge", "Ge", "Ge", "Sn", "Ge", "Ge", "Ge", "Ge", "Ge", "Ge", "Ge", "Ge", "Ge", "Ge", "Ge", "Ge", "Ge", "Ge", "Ge", "Ge", "Ge", "Sn"], "positions_A": [[0.002, -0.001, 1.011], [0.017, 1.447, 3.017], [2.033, 2.853, 3.014], [2.03, 4.254, 1.026], [0.087, 0.076, 5.051], [0.018, 1.448, 7.085], [2.017, 2.876, 7.086], [2.031, 4.256, 5.033], [0.013, 5.606, 1.091], [0.017, 7.098, 3.01], [2.021, 8.558, 3.027], [2.035, 10.007, 1.023], [-0.001, 5.63, 4.963], [0.014, 7.112, 7.082], [2.1, 8.64, 7.067], [2.037, 10.016, 5.032], [4.033, 0.023, 1.03], [4.019, 1.45, 3.017], [6.036, 2.831, 3.03], [6.034, 4.253, 1.025], [3.953, 0.1, 5.037], [4.019, 1.451, 7.087], [6.052, 2.853, 7.069], [6.036, 4.255, 5.033], [4.014, 5.683, 1.011], [4.021, 7.106, 3.013], [6.053, 8.476, 2.946], [6.034, 10.0, 1.032], [4.033, 5.707, 5.048], [4.011, 7.114, 7.087], [5.957, 8.558, 7.164], [6.039, 10.002, 5.036]]}}, "second_layer": {"material": "ZnSe", "cell": "four atoms", "unstrained_a_by_Vegards_law_A": 5.647, "mean_strain_in_plane_percent": 1.03, "strain_along_growth_axis_percent": -0.72, "mean_tensile_stress_in_plane_GPa": 1.3, "mean_bond_lengths_A": {"Zn–Se": 2.456}, "band_gap_eV": {"HSE06": 2.316, "HSE06 with spin–orbit coupling": 2.219}, "HSE06_valleys_above_conduction_edge_eV": {"Γ": [-0.0], "L": [1.19, 1.19, 1.32, 1.32], "X": [1.46, 1.46, 1.47], "Δ": [1.58, 1.58, 1.6]}, "r2SCAN_splitting_of_top_two_valence_bands_eV": 0.072, "structure_before_relaxing": {"cell_A": [[4.034, 0.0, 0.0], [0.0, 5.705, 0.0], [0.0, 0.0, 3.969]], "symbols": ["Zn", "Se", "Zn", "Se"], "positions_A": [[0.0, 0.0, 0.992], [0.0, 1.426, 2.976], [2.017, 2.852, 2.976], [2.017, 4.279, 0.992]]}, "structure_after_relaxing": {"cell_A": [[4.034, 0.0, 0.0], [0.0, 5.705, 0.0], [0.0, 0.0, 3.964]], "symbols": ["Zn", "Se", "Zn", "Se"], "positions_A": [[0.0, -0.008, 0.991], [-0.0, 1.435, 2.973], [2.017, 2.844, 2.973], [2.017, 4.287, 0.991]]}}, "superlattice_before_relaxing": {"cell_A": [[8.068, 0.0, 0.0], [0.0, 11.41, 0.0], [0.0, 0.0, 32.018]], "symbols": ["Ge", "Ge", "Ge", "Ge", "Ge", "Ge", "Ge", "Ge", "Ge", "Ge", "Ge", "Ge", "Ge", "Sn", "Ge", "Ge", "Ge", "Ge", "Ge", "Ge", "Ge", "Ge", "Ge", "Ge", "Ge", "Ge", "Ge", "Ge", "Ge", "Ge", "Ge", "Sn", "Ge", "Ge", "Ge", "Ge", "Ge", "Ge", "Ge", "Ge", "Ge", "Ge", "Ge", "Ge", "Ge", "Sn", "Ge", "Ge", "Ge", "Ge", "Ge", "Ge", "Ge", "Ge", "Ge", "Ge", "Ge", "Ge", "Ge", "Ge", "Ge", "Ge", "Ge", "Sn", "Zn", "Se", "Zn", "Se", "Zn", "Se", "Zn", "Se", "Zn", "Se", "Zn", "Se", "Zn", "Se", "Zn", "Se", "Zn", "Se", "Zn", "Se", "Zn", "Se", "Zn", "Se", "Zn", "Se", "Zn", "Se", "Zn", "Se", "Zn", "Se", "Zn", "Se", "Zn", "Se", "Zn", "Se", "Zn", "Se", "Zn", "Se", "Zn", "Se", "Zn", "Se", "Zn", "Se", "Zn", "Se", "Zn", "Se", "Zn", "Se", "Zn", "Se", "Zn", "Se", "Zn", "Se", "Zn", "Se", "Zn", "Se"], "positions_A": [[0.002, 11.409, 1.011], [0.017, 1.447, 3.017], [2.033, 2.853, 3.014], [2.03, 4.254, 1.026], [0.087, 0.076, 5.051], [0.018, 1.448, 7.085], [2.017, 2.876, 7.086], [2.031, 4.256, 5.033], [0.013, 5.606, 1.091], [0.017, 7.098, 3.01], [2.021, 8.558, 3.027], [2.035, 10.007, 1.023], [8.067, 5.63, 4.963], [0.014, 7.112, 7.082], [2.1, 8.64, 7.067], [2.037, 10.016, 5.032], [4.033, 0.023, 1.03], [4.019, 1.45, 3.017], [6.036, 2.831, 3.03], [6.034, 4.253, 1.025], [3.953, 0.1, 5.037], [4.019, 1.451, 7.087], [6.052, 2.853, 7.069], [6.036, 4.255, 5.033], [4.014, 5.683, 1.011], [4.021, 7.106, 3.013], [6.053, 8.476, 2.946], [6.034, 10.0, 1.032], [4.033, 5.707, 5.048], [4.011, 7.114, 7.087], [5.957, 8.558, 7.164], [6.039, 10.002, 5.036], [0.002, 11.409, 9.091], [0.017, 1.447, 11.097], [2.033, 2.853, 11.094], [2.03, 4.254, 9.106], [0.087, 0.076, 13.131], [0.018, 1.448, 15.165], [2.017, 2.876, 15.166], [2.031, 4.256, 13.113], [0.013, 5.606, 9.171], [0.017, 7.098, 11.09], [2.021, 8.558, 11.107], [2.035, 10.007, 9.103], [8.067, 5.63, 13.043], [0.014, 7.112, 15.162], [2.1, 8.64, 15.147], [2.037, 10.016, 13.112], [4.033, 0.023, 9.11], [4.019, 1.45, 11.097], [6.036, 2.831, 11.11], [6.034, 4.253, 9.105], [3.953, 0.1, 13.117], [4.019, 1.451, 15.167], [6.052, 2.853, 15.149], [6.036, 4.255, 13.113], [4.014, 5.683, 9.091], [4.021, 7.106, 11.093], [6.053, 8.476, 11.026], [6.034, 10.0, 9.112], [4.033, 5.707, 13.128], [4.011, 7.114, 15.167], [5.957, 8.558, 15.244], [6.039, 10.002, 13.116], [0.0, 11.402, 17.151], [0.0, 1.435, 19.133], [2.017, 2.844, 19.133], [2.017, 4.287, 17.151], [0.0, 11.402, 21.116], [0.0, 1.435, 23.098], [2.017, 2.844, 23.098], [2.017, 4.287, 21.116], [0.0, 11.402, 25.08], [0.0, 1.435, 27.062], [2.017, 2.844, 27.062], [2.017, 4.287, 25.08], [0.0, 11.402, 29.045], [0.0, 1.435, 31.027], [2.017, 2.844, 31.027], [2.017, 4.287, 29.045], [0.0, 5.697, 17.151], [0.0, 7.14, 19.133], [2.017, 8.549, 19.133], [2.017, 9.992, 17.151], [0.0, 5.697, 21.116], [0.0, 7.14, 23.098], [2.017, 8.549, 23.098], [2.017, 9.992, 21.116], [0.0, 5.697, 25.08], [0.0, 7.14, 27.062], [2.017, 8.549, 27.062], [2.017, 9.992, 25.08], [0.0, 5.697, 29.045], [0.0, 7.14, 31.027], [2.017, 8.549, 31.027], [2.017, 9.992, 29.045], [4.034, 11.402, 17.151], [4.034, 1.435, 19.133], [6.051, 2.844, 19.133], [6.051, 4.287, 17.151], [4.034, 11.402, 21.116], [4.034, 1.435, 23.098], [6.051, 2.844, 23.098], [6.051, 4.287, 21.116], [4.034, 11.402, 25.08], [4.034, 1.435, 27.062], [6.051, 2.844, 27.062], [6.051, 4.287, 25.08], [4.034, 11.402, 29.045], [4.034, 1.435, 31.027], [6.051, 2.844, 31.027], [6.051, 4.287, 29.045], [4.034, 5.697, 17.151], [4.034, 7.14, 19.133], [6.051, 8.549, 19.133], [6.051, 9.992, 17.151], [4.034, 5.697, 21.116], [4.034, 7.14, 23.098], [6.051, 8.549, 23.098], [6.051, 9.992, 21.116], [4.034, 5.697, 25.08], [4.034, 7.14, 27.062], [6.051, 8.549, 27.062], [6.051, 9.992, 25.08], [4.034, 5.697, 29.045], [4.034, 7.14, 31.027], [6.051, 8.549, 31.027], [6.051, 9.992, 29.045]]}, "superlattice_after_relaxing": {"cell_A": [[8.068, 0.0, 0.0], [0.0, 11.41, 0.0], [0.0, 0.0, 32.018]], "symbols": ["Ge", "Ge", "Ge", "Ge", "Ge", "Ge", "Ge", "Ge", "Ge", "Ge", "Ge", "Ge", "Ge", "Sn", "Ge", "Ge", "Ge", "Ge", "Ge", "Ge", "Ge", "Ge", "Ge", "Ge", "Ge", "Ge", "Ge", "Ge", "Ge", "Ge", "Ge", "Sn", "Ge", "Ge", "Ge", "Ge", "Ge", "Ge", "Ge", "Ge", "Ge", "Ge", "Ge", "Ge", "Ge", "Sn", "Ge", "Ge", "Ge", "Ge", "Ge", "Ge", "Ge", "Ge", "Ge", "Ge", "Ge", "Ge", "Ge", "Ge", "Ge", "Ge", "Ge", "Sn", "Zn", "Se", "Zn", "Se", "Zn", "Se", "Zn", "Se", "Zn", "Se", "Zn", "Se", "Zn", "Se", "Zn", "Se", "Zn", "Se", "Zn", "Se", "Zn", "Se", "Zn", "Se", "Zn", "Se", "Zn", "Se", "Zn", "Se", "Zn", "Se", "Zn", "Se", "Zn", "Se", "Zn", "Se", "Zn", "Se", "Zn", "Se", "Zn", "Se", "Zn", "Se", "Zn", "Se", "Zn", "Se", "Zn", "Se", "Zn", "Se", "Zn", "Se", "Zn", "Se", "Zn", "Se", "Zn", "Se", "Zn", "Se"], "positions_A": [[0.009, 11.429, 1.15], [0.026, 1.63, 3.022], [2.033, 3.048, 2.998], [2.022, 4.325, 0.926], [0.091, 0.231, 5.038], [0.019, 1.609, 7.065], [2.018, 3.036, 7.082], [2.038, 4.411, 5.034], [0.022, 5.727, 1.08], [0.026, 7.28, 2.967], [2.027, 8.728, 3.059], [2.02, 10.023, 0.982], [8.069, 5.775, 4.905], [0.015, 7.27, 7.027], [2.103, 8.799, 7.07], [2.047, 10.181, 5.05], [4.041, 0.003, 1.129], [4.022, 1.627, 2.976], [6.048, 3.011, 3.032], [6.062, 4.335, 0.974], [3.958, 0.272, 5.003], [4.022, 1.615, 7.057], [6.056, 3.013, 7.073], [6.037, 4.406, 5.042], [4.028, 5.713, 1.114], [4.023, 7.275, 3.011], [6.056, 8.641, 2.935], [6.065, 10.028, 0.928], [4.039, 5.86, 5.035], [4.015, 7.277, 7.066], [5.959, 8.719, 7.161], [6.037, 10.16, 5.03], [0.003, 11.569, 9.062], [0.015, 1.607, 11.057], [2.031, 3.013, 11.085], [2.03, 4.418, 9.098], [0.088, 0.251, 13.087], [0.014, 1.504, 15.182], [2.012, 2.917, 15.038], [2.025, 4.449, 13.09], [0.014, 5.774, 9.131], [0.014, 7.264, 11.054], [2.019, 8.713, 11.095], [2.033, 10.168, 9.099], [8.061, 5.821, 13.019], [0.019, 7.111, 15.264], [2.077, 8.66, 15.015], [2.034, 10.19, 13.088], [4.032, 0.181, 9.071], [4.018, 1.608, 11.053], [6.035, 2.99, 11.097], [6.037, 4.419, 9.098], [3.951, 0.27, 13.072], [4.01, 1.505, 15.178], [6.046, 2.882, 15.004], [6.035, 4.442, 13.085], [4.016, 5.845, 9.063], [4.021, 7.268, 11.057], [6.051, 8.641, 11.029], [6.036, 10.163, 9.11], [4.033, 5.89, 13.093], [3.994, 7.165, 15.2], [5.966, 8.574, 15.157], [6.041, 10.174, 13.128], [-0.011, 11.396, 17.053], [-0.014, 1.269, 19.167], [2.02, 2.638, 19.178], [2.041, 4.135, 17.216], [-0.01, 11.246, 21.145], [-0.005, 1.286, 23.121], [2.013, 2.693, 23.107], [2.007, 4.134, 21.123], [0.001, 11.255, 25.104], [0.006, 1.288, 27.09], [2.024, 2.693, 27.057], [2.018, 4.136, 25.084], [0.01, 11.238, 29.062], [0.008, 1.326, 31.04], [2.03, 2.799, 31.1], [2.029, 4.131, 29.026], [0.01, 5.539, 17.24], [-0.013, 6.988, 19.222], [2.008, 8.387, 19.127], [2.023, 9.924, 17.162], [-0.01, 5.543, 21.183], [-0.005, 6.99, 23.149], [2.011, 8.398, 23.105], [2.004, 9.834, 21.115], [0.0, 5.539, 25.117], [0.006, 6.992, 27.087], [2.024, 8.4, 27.061], [2.017, 9.845, 25.083], [0.01, 5.523, 29.046], [0.009, 7.044, 30.994], [2.02, 8.529, 31.121], [2.027, 9.841, 29.033], [4.02, 11.422, 17.067], [4.029, 1.257, 19.194], [6.03, 2.659, 19.15], [6.013, 4.148, 17.167], [4.024, 11.233, 21.166], [4.028, 1.284, 23.13], [6.043, 2.694, 23.1], [6.04, 4.136, 21.113], [4.032, 11.253, 25.11], [4.038, 1.287, 27.09], [6.055, 2.693, 27.061], [6.05, 4.135, 25.082], [4.044, 11.236, 29.059], [4.051, 1.325, 31.032], [6.064, 2.823, 31.128], [6.058, 4.13, 29.034], [4.005, 5.666, 17.075], [4.023, 6.985, 19.161], [6.034, 8.386, 19.172], [6.022, 9.925, 17.228], [4.021, 5.546, 21.138], [4.026, 6.985, 23.122], [6.043, 8.392, 23.116], [6.044, 9.837, 21.142], [4.033, 5.545, 25.105], [4.038, 6.989, 27.088], [6.056, 8.394, 27.043], [6.05, 9.848, 25.08], [4.044, 5.533, 29.065], [4.047, 7.051, 31.028], [6.07, 8.536, 31.076], [6.06, 9.845, 29.0]]}, "run_times": ["r²SCAN+rVV10 relaxation of a strained layer in VASP, 2 runs (4 to 32 atoms): 182 to 2,114 s each on 16 vCPUs (AMD EPYC).", "r²SCAN and HSE06 levels of a strained layer in VASP, 2 runs (4 to 32 atoms): 153 to 4,805 s each on 16 vCPUs (AMD EPYC).", "r²SCAN levels of a strained layer, without and with spin–orbit coupling, in VASP, 2 runs (4 to 32 atoms): 72 to 1,329 s each on 16 vCPUs (AMD EPYC).", "r²SCAN relaxation of the superlattice in VASP (128 atoms): 3,939 s on 60 vCPUs (AMD EPYC)."]}